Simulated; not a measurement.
{"layers_of": "Cp", "formula": "C5H5", "series": "Only the coverage changes.", "abbreviations": {"Cp": "cyclopentadienyl, C5H5"}, "face": "PtSi(011)", "about": "Part of a network of reactions for the thermal atomic layer deposition of PtSi on itself. The slab was cut from the crystal at rev-vdW-DF2's lattice (a = 5.657, b = 3.626, c = 5.967 Å), and is 8.2 Å thick, with its lowest 50% of atoms held and Si outermost. In rev-vdW-DF2 it had the lowest surface energy of 37 endings of 9 low-index faces that aren't polar, each in its smallest cell, at chemical potentials midway between those of the film's equilibria with its two neighbouring solids. In rev-vdW-DF2's tests of this slab with Cl, CO and an adatom, a finer k-mesh than the energies' moved an energy of adsorption by up to 0.02 eV (1.4%), and more held layers by 0.11 eV (9.7%), where the percentages are of those energies' mean size.", "method": "Plane-wave PAW DFT in our DFT code. rev-vdW-DF2 made the structures and vibrations, from starts that learned potentials proposed, and r²SCAN+rVV10, optB88-vdW and RPBE are single points on those structures. optB88-vdW is close kin to rev-vdW-DF2, so their agreement shows little. RPBE has no dispersion, so it binds large fragments too weakly, to the slab and to each other. A star marks what is adsorbed. Energies are electronic, with no zero-point energy unless they say so. PET-MAD ran with D3 dispersion. The slab is Pt48Si48, with its lowest 48 atoms held, in a cell of 1.58 nm² by 27.5 Å, with a dipole correction. Its k-mesh is 2×2 shifted for structures and 2×2 shifted for energies, which are extrapolated from a Gaussian smearing of 0.2 eV. Each energy had a search for lower electronic states. rev-vdW-DF2's also tested for a magnet, and the other methods have spin only where it found one. Each layer is the lowest that was found with every copy whole and touching the slab, and with no atom of the slab over about 1.8 Å from its site. It has to repeat with the cell, so an order that doesn't fit is missed. Copies may not come within bonding distance, of about 1.25 single bonds, except by metal, Si or B atoms, or as bare P. Nothing here tests a layer against breaking up, or against a compound of the film. The cell holds only a few copies, and some counts can't pack evenly in it. So where the binding jumps, and by how much, depends on the cell as well as on the ligand. ", "known_errors": ["Against 9 binding energies of H, O and small molecules on Ru, Rh and Ir, derived from measurements, the mean absolute error was 0.33 eV (29% of the mean size) in rev-vdW-DF2, 0.49 (43%) in r²SCAN+rVV10, 0.33 (29%) in optB88-vdW and 0.29 (25%) in RPBE. In rev-vdW-DF2, all of them were too strong. RPBE's error is mostly that of NH₃ and two alkanes, which it binds too weakly or not at all. In rev-vdW-DF2, 7 differences between them of over 0.2 eV (0.61 on average) were 25% off, and 100% had the right sign. So rev-vdW-DF2 missed our pass mark (0.2 eV and 25%, with differences under 50% off and 85% right in sign). Trends between faces are barely tested. No measured case had a halogen, a precursor or a large ligand, or was on Mo or a compound.", "Against the 7 densest layers seen in vacuum on Ru and Rh, the mean absolute error was 0.10 of a layer (17% of the mean size) in rev-vdW-DF2, 0.14 (23%) in r²SCAN+rVV10, 0.10 (17%) in optB88-vdW and 0.08 (14%) in RPBE. Ours end where one more molecule binds by under 30 kT, partly at assumed temperatures, and Cl's and Br's were 56% and 31% too dense in rev-vdW-DF2, though slow sticking may limit the measured ones. Against 2 measured falls of binding with coverage on Ru, the mean absolute error was 0.18 eV (41% of the mean size) in rev-vdW-DF2, 0.15 (34%) in r²SCAN+rVV10, 0.18 (40%) in optB88-vdW and 0.07 (16%) in RPBE. So rev-vdW-DF2 met our pass mark (20% in the layers, and 0.2 eV and 50% in the falls). No measured case was of a large ligand, or on Mo or a compound.", "For 42 random fragments and faces, a search twice as long from another seed differed by 0.010 eV a copy on average over 216 counts (4% of their mean change with coverage), and 0.24 at worst, where no atom of the slab had moved by over 0.8 Å. Where one had, it was 0.037 eV a copy on average over 69 counts (11% of their mean change with coverage), and 0.23 at worst.", "In 54 random cases with no spin in the narrower cells, VASP's r²SCAN+rVV10 gave the changes in a copy's mean energy with coverage within 0.011 eV of this program's on average (2.4% of their mean size), and 0.05 eV at worst."], "search": "At each count the learned potential PET-MAD began 64 to 96 relaxations, of ordered and random arrangements and of changes to the lowest. Another learned potential also ranked the lowest, with short anneals. DFT relaxed up to 4 of each count, and a lower one may exist.", "reaction": "5 CH4(g) → (Cp)* + 7.5 H2(g)", "how_to_read": "A further copy's energy is the mean for those added since the row before. Structures have z from the clean slab's highest atom, and leave out H. Distances between copies leave out H.", "clean_face_in_rev-vdW-DF2": {"sides_Å": [[13.3, 0.0], [-5.96, 11.88]], "repeats_of_its_smallest_cell": 4, "work_function_eV": 5.07, "highest_atoms_Å": "Si 3.23 7.17 -1.88; Si -1.58 10.14 -1.88; Si 8.04 4.20 -1.88; Si -0.44 1.22 -1.88; Si 4.39 10.55 -1.88; Si 5.53 1.64 -1.88; Si 9.20 7.59 -1.88; Si 0.72 4.61 -1.88; Pt 5.21 8.37 -1.12; Pt 0.40 11.34 -1.12; Pt 10.02 5.40 -1.12; Pt 1.54 2.43 -1.12; Pt 10.53 0.98 -1.12; Pt 5.72 3.95 -1.12; Pt -3.91 9.89 -1.12; Pt 0.90 6.92 -1.12; Pt 7.83 1.90 -0.97; Pt 3.02 4.87 -0.96; Pt 6.69 10.82 -0.96; Pt -1.80 7.84 -0.97; Pt 2.43 9.34 -0.97; Pt 3.58 0.42 -0.97; Pt 7.24 6.37 -0.97; Pt -1.24 3.40 -0.97; Si 0.15 9.08 0.00; Si 1.30 0.17 0.00; Si 4.96 6.11 0.00; Si 9.77 3.14 0.00; Si 2.66 11.63 0.00; Si 3.81 2.72 0.00; Si 7.48 8.66 0.00; Si -1.00 5.69 -0.01"}, "layers": [{"copies": 1, "per_nm²": 0.6, "each_further_copy_eV": {"rev-vdW-DF2": 4.78, "r²SCAN+rVV10": 5.26, "optB88-vdW": 4.82, "RPBE": 6.2, "range": "1.42 eV, 27% of their mean size (0.48 eV without RPBE)", "signs": "agree"}, "in_rev-vdW-DF2": {"copies_by_their_bonds": {"C to 1 Pt; C to 1 Si (×2)": 1}, "bonds_to_the_slab_Å": {"C–Pt": "2.28", "C–Si": "1.94"}, "mean_bader_charge_e": -1.09, "work_function_eV": 4.67, "largest_move_of_a_slab_atom_Å": 0.09, "structure_Å": "C 9.72 0.67 2.50; C 8.46 0.41 1.76; C 7.96 1.80 1.33; C 9.08 2.79 1.69; C 10.05 1.98 2.48"}}, {"copies": 2, "per_nm²": 1.3, "each_further_copy_eV": {"rev-vdW-DF2": 4.74, "r²SCAN+rVV10": 5.22, "optB88-vdW": 4.77, "RPBE": 6.19, "range": "1.45 eV, 28% of their mean size (0.48 eV without RPBE)", "signs": "agree"}, "mean_of_all_copies_eV": {"rev-vdW-DF2": 4.76, "r²SCAN+rVV10": 5.24, "optB88-vdW": 4.79, "RPBE": 6.2}, "in_rev-vdW-DF2": {"copies_by_their_bonds": {"C to 1 Pt; C to 1 Si (×2)": 2}, "bonds_to_the_slab_Å": {"C–Pt": "2.27", "C–Si": "1.94"}, "to_the_nearest_other_copy_Å": "4.19", "mean_bader_charge_e": -1.14, "work_function_eV": 4.39, "largest_move_of_a_slab_atom_Å": 0.1, "structure_Å": "C 5.28 7.49 2.50; C 5.62 6.25 1.75; C 7.09 6.43 1.33; C 7.46 7.88 1.69; C 6.29 8.38 2.48; C 9.72 0.66 2.50; C 8.46 0.41 1.75; C 7.96 1.80 1.33; C 9.10 2.78 1.69; C 10.07 1.96 2.48"}}, {"copies": 3, "per_nm²": 1.9, "each_further_copy_eV": {"rev-vdW-DF2": 4.85, "r²SCAN+rVV10": 5.36, "optB88-vdW": 4.87, "RPBE": 6.33, "range": "1.48 eV, 28% of their mean size (0.51 eV without RPBE)", "signs": "agree"}, "mean_of_all_copies_eV": {"rev-vdW-DF2": 4.79, "r²SCAN+rVV10": 5.28, "optB88-vdW": 4.82, "RPBE": 6.24}, "in_rev-vdW-DF2": {"copies_by_their_bonds": {"C to 1 Pt; C to 1 Si (×2)": 3}, "bonds_to_the_slab_Å": {"C–Pt": "2.26 to 2.27", "C–Si": "1.94"}, "to_the_nearest_other_copy_Å": "4.18 to 4.20", "mean_bader_charge_e": -1.17, "work_function_eV": 4.17, "largest_move_of_a_slab_atom_Å": 0.11, "structure_Å": "C 5.29 7.51 2.50; C 5.61 6.26 1.75; C 7.08 6.43 1.32; C 7.47 7.88 1.68; C 6.31 8.38 2.48; C 1.62 1.56 2.50; C 1.95 0.32 1.74; C 3.42 0.49 1.32; C 3.79 1.94 1.67; C 2.64 2.44 2.47; C 9.72 0.65 2.50; C 8.46 0.40 1.75; C 7.96 1.80 1.34; C 9.10 2.77 1.69; C 10.07 1.95 2.48"}}, {"copies": 4, "per_nm²": 2.5, "each_further_copy_eV": {"rev-vdW-DF2": 4.88, "r²SCAN+rVV10": 5.38, "optB88-vdW": 4.9, "RPBE": 6.47, "range": "1.59 eV, 29% of their mean size (0.50 eV without RPBE)", "signs": "agree"}, "mean_of_all_copies_eV": {"rev-vdW-DF2": 4.81, "r²SCAN+rVV10": 5.3, "optB88-vdW": 4.84, "RPBE": 6.3}, "in_rev-vdW-DF2": {"copies_by_their_bonds": {"C to 1 Pt; C to 1 Si (×2)": 4}, "bonds_to_the_slab_Å": {"C–Pt": "2.25", "C–Si": "1.94 to 1.95"}, "to_the_nearest_other_copy_Å": "3.84", "mean_bader_charge_e": -1.18, "work_function_eV": 3.95, "largest_move_of_a_slab_atom_Å": 0.11, "structure_Å": "C -3.14 4.47 2.57; C -2.84 3.26 1.76; C -1.39 3.44 1.31; C -1.00 4.89 1.67; C -2.13 5.36 2.53; C 0.53 10.41 2.57; C 0.82 9.20 1.76; C 2.28 9.39 1.31; C 2.66 10.83 1.67; C 1.54 11.31 2.53; C 5.34 7.44 2.57; C 5.64 6.23 1.76; C 7.10 6.41 1.30; C 7.48 7.86 1.67; C 6.35 8.33 2.53; C 1.68 1.50 2.57; C 1.97 0.29 1.76; C 3.43 0.47 1.30; C 3.81 1.91 1.67; C 2.69 2.39 2.53"}}, {"copies": 5, "per_nm²": 3.2, "each_further_copy_eV": {"rev-vdW-DF2": 5.43, "r²SCAN+rVV10": 6.07, "optB88-vdW": 5.17, "RPBE": 6.73, "range": "1.56 eV, 27% of their mean size (0.90 eV without RPBE)", "signs": "agree"}, "mean_of_all_copies_eV": {"rev-vdW-DF2": 4.94, "r²SCAN+rVV10": 5.46, "optB88-vdW": 4.9, "RPBE": 6.38}, "in_rev-vdW-DF2": {"copies_by_their_bonds": {"C to 1 Pt; C to 1 Si (×2)": 3, "C to 1 Si": 2}, "bonds_to_the_slab_Å": {"C–Pt": "2.24 to 2.27", "C–Si": "1.91 to 1.95"}, "to_the_nearest_other_copy_Å": "3.23 to 4.25", "mean_bader_charge_e": -0.96, "work_function_eV": 4.09, "largest_move_of_a_slab_atom_Å": 0.13, "structure_Å": "C 3.39 5.83 3.52; C 3.62 6.67 2.48; C 4.92 6.32 1.85; C 5.40 5.15 2.64; C 4.50 4.88 3.62; C 1.51 1.55 2.44; C 1.90 0.30 1.74; C 3.37 0.50 1.35; C 3.71 1.96 1.70; C 2.50 2.46 2.42; C 8.29 7.32 2.47; C 7.99 8.62 1.80; C 7.03 9.29 2.72; C 6.83 8.48 3.80; C 7.62 7.27 3.65; C -0.02 6.64 2.57; C -1.22 6.36 1.75; C -1.71 7.75 1.30; C -0.59 8.74 1.68; C 0.32 7.95 2.56; C 9.69 0.66 2.54; C 8.44 0.39 1.76; C 7.94 1.78 1.33; C 9.06 2.77 1.69; C 10.02 1.97 2.51"}}, {"copies": 6, "per_nm²": 3.8, "each_further_copy_eV": {"rev-vdW-DF2": 5.38, "r²SCAN+rVV10": 6.0, "optB88-vdW": 5.12, "RPBE": 6.98, "range": "1.86 eV, 32% of their mean size (0.88 eV without RPBE)", "signs": "agree"}, "mean_of_all_copies_eV": {"rev-vdW-DF2": 5.01, "r²SCAN+rVV10": 5.55, "optB88-vdW": 4.94, "RPBE": 6.48}, "in_rev-vdW-DF2": {"copies_by_their_bonds": {"C to 1 Si": 4, "C to 1 Pt; C to 1 Si (×2)": 2}, "bonds_to_the_slab_Å": {"C–Pt": "2.23 to 2.28", "C–Si": "1.92 to 1.95"}, "to_the_nearest_other_copy_Å": "3.22 to 3.37", "mean_bader_charge_e": -0.79, "work_function_eV": 4.17, "largest_move_of_a_slab_atom_Å": 0.12, "structure_Å": "C 4.63 0.89 3.27; C 5.16 1.61 2.24; C 4.19 2.66 1.83; C 3.02 2.45 2.74; C 3.31 1.43 3.58; C 2.16 10.60 3.71; C 3.08 9.59 3.22; C 3.71 10.08 2.12; C 3.21 11.46 1.83; C 2.21 11.70 2.91; C -0.24 6.62 2.63; C -1.38 6.36 1.72; C -1.81 7.75 1.24; C -0.72 8.72 1.68; C 0.12 7.92 2.62; C 3.44 5.55 3.52; C 3.24 6.15 2.32; C 4.56 6.57 1.77; C 5.54 6.13 2.80; C 4.86 5.53 3.82; C 10.33 4.12 3.67; C 9.08 4.79 3.38; C 8.49 4.20 2.31; C 9.36 3.09 1.83; C 10.52 3.11 2.77; C 8.56 9.44 2.51; C 7.29 9.28 1.75; C 6.89 10.71 1.36; C 8.09 11.61 1.72; C 9.02 10.70 2.46"}}, {"copies": 8, "per_nm²": 5.1, "each_further_copy_eV": {"rev-vdW-DF2": 5.74, "r²SCAN+rVV10": 6.36, "optB88-vdW": 5.44, "RPBE": 7.61, "range": "2.17 eV, 35% of their mean size (0.92 eV without RPBE)", "signs": "agree"}, "mean_of_all_copies_eV": {"rev-vdW-DF2": 5.19, "r²SCAN+rVV10": 5.75, "optB88-vdW": 5.07, "RPBE": 6.76}, "in_rev-vdW-DF2": {"copies_by_their_bonds": {"C to 1 Si": 8}, "bonds_to_the_slab_Å": {"C–Si": "1.92 to 1.93"}, "to_the_nearest_other_copy_Å": "3.04", "mean_bader_charge_e": -0.61, "work_function_eV": 4.23, "largest_move_of_a_slab_atom_Å": 0.04, "structure_Å": "C 7.30 7.67 3.84; C 8.41 6.87 3.35; C 8.83 7.38 2.16; C 8.00 8.57 1.82; C 7.01 8.65 2.93; C 3.63 1.73 3.84; C 4.74 0.93 3.35; C 5.16 1.44 2.16; C 4.33 2.63 1.82; C 3.35 2.71 2.93; C 0.50 -0.45 3.83; C 1.49 -0.23 2.93; C 0.95 0.59 1.81; C -0.49 0.76 2.16; C -0.74 0.14 3.34; C 4.16 5.49 3.83; C 5.16 5.71 2.93; C 4.62 6.54 1.81; C 3.17 6.70 2.15; C 2.93 6.09 3.34; C -0.67 8.49 3.84; C 0.33 8.67 2.93; C -0.18 9.51 1.82; C -1.61 9.73 2.16; C -1.88 9.12 3.35; C 7.75 3.18 3.34; C 8.01 3.78 2.16; C 9.45 3.57 1.82; C 9.96 2.73 2.93; C 8.96 2.54 3.83; C 2.21 11.63 2.93; C 2.46 10.65 3.83; C 3.54 9.81 3.35; C 3.98 10.30 2.16; C 3.19 11.52 1.81; C -0.13 3.87 3.35; C 0.31 4.36 2.16; C -0.48 5.58 1.81; C -1.46 5.69 2.93; C -1.21 4.71 3.83"}}], "denser_layers": "With 9 copies PET-MAD's relaxations left no such layer: two copies came within bonding distance (24 starts); a copy rose out of contact with the slab (8 starts). DFT didn't try that count. So the last row is where the search ended, and a real layer may saturate before or after it.", "whether_the_methods_agree_on_further_copies": {"margin_eV": 0.05, "on_each_member's_sign": {"agree": 7, "disagree": 0}, "on_each_pair's_order": {"agree": 17, "disagree": 1, "too_close_to_tell": 3}}, "run_times": ["a search for a fragment's layers with the learned potential PET-MAD (216 atoms): 5,418 s on 16 vCPUs (AMD EPYC).", "anneals by molecular dynamics, and relaxations with a learned potential, and not DFT, 7 runs (106 to 176 atoms): 33 to 127 s each on one shared H100.", "relaxations with a learned potential, and not DFT, 7 runs (106 to 176 atoms): 1 to 2 s each on one shared H100.", "rev-vdW-DF2 relaxation of a slab in our DFT code, 28 runs (96 to 176 atoms): 43 to 840 s each on 16 vCPUs (AMD EPYC, Intel Xeon).", "rev-vdW-DF2 single point on a slab in our DFT code, with a search for lower electronic states, 9 runs (96 to 176 atoms): 36 to 549 s each on 16 vCPUs (AMD EPYC, Intel Xeon).", "r²SCAN+rVV10 single point on a slab in our DFT code, with a search for lower electronic states, 8 runs (96 to 176 atoms): 139 to 381 s each on 16 vCPUs (AMD EPYC, Intel Xeon).", "optB88-vdW single point on a slab in our DFT code, with a search for lower electronic states, 8 runs (96 to 176 atoms): 39 to 146 s each on 16 vCPUs (AMD EPYC, Intel Xeon).", "RPBE single point on a slab in our DFT code, with a search for lower electronic states, 8 runs (96 to 176 atoms): 25 to 84 s each on 16 vCPUs (AMD EPYC)."]}